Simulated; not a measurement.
{"formula": "Tl6SI4", "space_group": "P4/mnc", "property": "relaxed structure and ground state", "method": {"name": "r²SCAN", "program": "VASP 6.6.1", "in_general": "The crystal is relaxed with density functional theory in VASP, a plane-wave PAW code, using r²SCAN, a meta-GGA functional, with spin. DFT starts from a learned potential's guess (PET-MAD or PET-OMat) where that lies near the starting structure, and from the starting structure too where the guess goes far. A few collinear magnetic orders are tried wherever a moment survives, and the relaxation keeps the starting symmetry unless such an order lowers it. All this is at 0 K, for perfectly ordered crystals, without zero-point energy, spin–orbit coupling, a Hubbard U or long-range dispersion forces. VASP gives the energies, forces and stresses, and our own optimiser moves the atoms and the cell, with the stress corrected for the finite cutoff.", "caveats": ["Spin–orbit coupling, which is left out, may narrow this gap. In our tests on 202 insulators with thallium, pooled over methods from PBE and r²SCAN to hybrids and G₀W₀, it took 0.15 eV off the gap in the median, and up to 1.0."]}, "structure": {"cell": {"a": 9.336, "c": 9.794}, "sites": [["Tl", "4e", 0, 0, 0.2957], ["Tl", "8h", 0.1008, 0.3055, 0], ["S", "2a", 0, 0, 0], ["I", "8g", 0.1667, 0.6667, 0.25]], "relaxed_in": "r²SCAN", "starting_structure": "a measured one from the Crystallography Open Database", "before_relaxation": {"space_group": "P4/mnc", "cell": {"a": 9.176, "c": 9.588}, "sites": [["Tl", "4e", 0, 0, 0.2984], ["Tl", "8h", 0.1076, 0.3101, 0], ["S", "2a", 0, 0, 0], ["I", "8g", 0.1623, 0.6623, 0.25]]}}, "values": {"volume_Å3_per_atom": 38.8, "density_g_per_cm3": 6.87, "formation_energy_eV_per_atom": -0.686, "cohesive_energy_eV_per_atom": 2.54, "band_gap_eV": 1.99, "least_direct_gap_eV": 1.99, "magnetic_order": "none"}, "measured": ["Measured at an unlisted temperature: a = 9.176 Å and c = 9.588 Å (Nguyen et al., Chemistry of Materials, 2013; COD 4001792). The relaxed volume is 5.7% larger. In the measured cell, the relaxed fractional coordinates put every atom within 0.08 Å of its measured place."], "notes_on_the_results": {"notes": ["Relaxed Tl₆SI₄: space group P4/mnc, 22 atoms in the primitive cell, 38.80 Å³ per atom, 6.87 g/cm³", "Neighbours: Tl1 has 1 S at 2.90 Å and 4 I at 3.51 Å. Tl2 has 1 S at 3.00 Å and 4 I (2 at 3.51 and 2 at 3.52 Å) [2 more I at 4.21 Å]. S has 6 Tl (2 at 2.90 and 4 at 3.00 Å). I has 6 Tl (4 at 3.51 and 2 at 3.52 Å).", "Formation energy: −0.686 eV per atom, from hcp Tl (space group P6_3/mmc), orthorhombic S₈ (space group Fddd) and solid I₂ (space group Cmce).", "Magnetism: no moments survive from a start with parallel spins.", "Band gap (r²SCAN): 1.99 eV, direct, at Γ. Spin–orbit coupling, which is left out, may narrow this gap. In our tests on 202 insulators with thallium, pooled over methods from PBE and r²SCAN to hybrids and G₀W₀, it took 0.15 eV off the gap in the median, and up to 1.0."]}, "run_times": {"this_calculation": ["VASP, r²SCAN single point (22 atoms, 8 k-points, spin-polarised, light settings): 16 min on 4 vCPUs (AMD EPYC).", "The learned potential PET-OMat, finite-difference Hessian to precondition DFT's relaxation, 2 runs (22 atoms): 10 to 12 s each on 4 vCPUs (AMD EPYC).", "VASP, r²SCAN relaxation, 2 runs (22 atoms, 3 steps): 9.1 min (8 k-points) and 18 min (36 k-points) on 16 vCPUs (AMD EPYC).", "VASP, r²SCAN single point with band energies (22 atoms, 3×3×3 k-mesh, bands at 57 k-points): 23 min on 16 vCPUs (AMD EPYC).", "Together these used 15 vCPU-hours."]}}